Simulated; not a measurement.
{"formula": "AgSnIrS3", "space_group": "Cmcm", "property": "optical response and colour of a metal", "method": {"name": "r²SCAN", "program": "dft", "known_error": "In our tests on 21 metals, its reflectance near 633 nm missed the measured one by 4 percentage points in the median, but by 19 to 28 in copper, TiN and AuAl₂, and in an earlier test by 38 in VN."}, "notes": ["The spectrum is that of independent particles, without local fields or spin–orbit coupling. The free electrons' damping isn't calculated, but taken as 0.1 eV. The transitions between bands are smeared by 0.1 eV, and their lifetimes, which would smooth peaks and dips, are left out.", "A reflectance is a flat surface's at normal incidence, and the colour is that of its mirror reflection in daylight. They and ε are means over polarisations. The film is free-standing and has that mean ε, and the sunlight is AM1.5G. The sphere is far smaller than the wavelength, and a value for a range is a mean over photon energy. The dip is the lowest clear local minimum from 390 to 750 nm, and its place is only rough.", "The remaining notes are on the crystal's structure and ground state.", "r²SCAN puts Cu's and Ag's filled d levels too high, so such a compound's gap is typically 0.6 to 1.1 eV too narrow, and can close."], "caution": "Some of these results are doubtful; see the notes after them.", "values": {"unscreened_plasma_energy_of_free_electrons_eV": null, "polarisation_of_plasmon_and_onset": "none, as they are those of the mean ε", "lowest_plasmon_eV": null, "interband_onset_eV": null, "reflectance_percent": {"450 nm": 36, "550 nm": 41, "633 nm": 36, "650 nm": 37}, "permittivity_at_633_nm": {"ε1": 13, "ε2": 6.9}, "dip_in_reflectance": {"wavelength_nm": 400, "reflectance_percent": 34}, "interband_ε2": {"0.5 eV": 8.2, "0.75 eV": 11, "1 eV": 3.2, "1.25 eV": 3.2, "1.5 eV": 3.3, "2 eV": 6.7, "3 eV": 9.3, "5 eV": 8.7}, "colour_CIELAB": {"L*": 69, "a*": -5, "b*": 3, "C*": 6}, "sunlight_absorbed_by_an_opaque_piece_percent": 64, "daylight_through_a_10_nm_film_percent": 35, "width_of_hyperbolic_range_eV": 0.0, "absorption_of_a_small_sphere_in_water_um2_per_um3": {"400 to 700 nm": 9.1, "700 to 1350 nm": 2.1}, "mean_interband_ε2_from_800_to_2500_nm": 5.8}, "structure": {"cell": {"a": 3.626, "b": 15.474, "c": 9.015}, "sites": [["Ag", "4c", 0, 0.3043, 0.25], ["Sn", "4c", 0, 0.6637, 0.25], ["Ir", "4a", 0, 0, 0], ["S", "4c", 0, 0.045, 0.25], ["S", "8f", 0, 0.4002, 0.0269]], "relaxed_in": "r²SCAN", "starting_structure": "a calculated one from the Open Quantum Materials Database"}, "ground_state": {"method": "r²SCAN", "program": "dft", "energy_above_hull_meV_per_atom": 84, "magnetic_order": "none"}, "notes_on_the_results": {"notes": ["In this method it is a semimetal, whose few free carriers depend on how the Fermi level is smeared. Their plasma energy comes out about 0.4 eV, which is too rough to count as a value, and the plasmon gets none either.", "Up to 8 eV, the mean ε₂ of the transitions between bands has local peaks of 13 at 0.6 eV, 13 at 2.4 eV and 12 at 3.8 eV. It is already over 1 at 0.3 eV, the lowest energy that is looked at, so no onset is given.", "At 633 nm, depending on the polarisation, it reflects 33% along a, 38% along b and 37% along c, a contrast of 4 points by the unrounded values.", "The absorption of a small sphere of it in water has no strong, clear peak between 0.5 and 5 eV, but rises to 51 μm² per μm³ by 5 eV. The sphere's plasmon needs ε₁ near −3.5 and a small ε₂.", "From 6.91 eV to 8 eV, the highest that is looked at, ε₁ is negative for one polarisation and positive for another, and that is the widest of several such stretches. But to count as hyperbolic it has to be larger in size than ε₂ in both, and no such range is 0.05 eV wide. Within that stretch it comes nearest at 7.61 eV, where ε is −0.90 + 5.4i along a, 0.88 + 5.4i along b and −0.19 + 4.7i along c."]}, "run_times": {"this_property": ["r²SCAN single point with independent-particle optics (12 atoms, 270 k-points, 82 empty bands, k·p interpolation between the k-points): 46 min on 4 vCPUs (Intel Xeon)."]}}